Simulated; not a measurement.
{"formula": "Ce3NdSm4N8", "space_group": "R-3m", "property": "relaxed structure and formation energy", "method": {"name": "r²SCAN", "program": "our DFT code", "known_error": "On compounds of trivalent lanthanides with 4f in the core in our tests, it missed measured volumes by 1.5% and five formation enthalpies by 0.1 eV per atom on average. Its competing phases and elements may have used any of our builds. Put on one zero, their energies agreed within 0.13 meV per atom in nine of ten, but about one magnetic run in fifty ended in another state."}, "notes": ["A learned potential took the relaxation's first steps, and DFT finished it. No distortion of lower symmetry was looked for, except any that an order of spins or orbitals brings, so the crystal may be unstable against one.", "The hull is built from a list of measured and predicted phases of these elements, in the same method. Most of those were relaxed by a learned potential and then loosely by DFT, which in a few left the potential's cell as it was.", "The states at the Fermi level are averaged over about 0.1 eV.", "A label such as Sm1 counts that element's sites, in the structure's order.", "The formation energy is relative to fcc Ce, double hcp Nd, rhombohedral Sm and N₂ molecules.", "Our list of phases has no other structure of this formula, so none was compared.", "Nd and Sm are calculated as trivalent, with their 4f electrons held in the core, so those moments and levels are left out. Their PAW files are pslibrary's, regenerated with an added f projector that was set by agreement with VASP.", "Holding 4f in the core leaves false steps in formation energy from one lanthanide to the next. The energy above the hull mostly cancels these steps. r²SCAN leaves the 4f electron of trivalent Ce at the Fermi level, which can make an insulator a metal. A partly filled 4f shell has several states in r²SCAN, and a calculation can end in one that is up to 0.1 eV per atom above the lowest. A frozen 4f shell overstates the lanthanides' contraction.", "r²SCAN can give a metal moments that are too large, or that the real one lacks, and can choose the wrong order.", "The moment on Ce is the spin alone, without the orbital moment, which opposes the spin and is usually larger."], "caution": "Some of these results are doubtful; see the notes after them.", "structure": {"cell": {"a": 7.169, "c": 17.566}, "sites": [["Ce", "9d", 0.5, 0, 0.5], ["Nd", "3b", 0, 0, 0.5], ["Sm", "3a", 0, 0, 0], ["Sm", "9e", 0.5, 0, 0], ["N", "6c", 0, 0, 0.2489], ["N", "18h", 0.1641, 0.8359, 0.0841]], "relaxed_in": "r²SCAN", "before_relaxation": {"source": "a calculated one from the Alexandria database", "space_group": "R-3m", "cell": {"a": 7.171, "c": 17.532}, "sites": [["Ce", "9d", 0.5, 0, 0.5], ["Nd", "3b", 0, 0, 0.5], ["Sm", "3a", 0, 0, 0], ["Sm", "9e", 0.5, 0, 0], ["N", "6c", 0, 0, 0.2471], ["N", "18h", 0.1628, 0.8372, 0.0855]]}}, "values": {"formation_energy_eV_per_atom": -1.72, "energy_above_hull_meV_per_atom": 3, "band_gap_eV": 0.0, "states_at_fermi_level_per_eV_per_atom": 0.46, "unenhanced_sommerfeld_coefficient_mJ_per_K2_per_mol_of_atoms": 1.07, "density_g_per_cm3": 8.14, "volume_Å3_per_atom": 16.29, "magnetic_order_without_the_4f_moments_of_Nd_and_Sm": "antiferromagnetic", "kind_of_order_is_decided_in_this_method": false, "net_moment_without_the_4f_moments_of_Nd_and_Sm_μB_per_formula_unit": 0.0, "dimensions_of_bonding": 3, "is_polar": false, "nearest_neighbours_Å": {"Ce–N": 2.51, "Sm–N": 2.52, "Nd–N": 2.55}, "neighbours": {"Ce": "6 N (4 at 2.51 and 2 at 2.52 Å), 4 Ce at 3.58 Å, 2 Nd at 3.58 Å and 6 Sm at 3.59 Å [CeN₆ octahedron]", "Nd": "6 N at 2.55 Å, 6 Ce at 3.58 Å and 6 Sm at 3.59 Å [NdN₆ octahedron]", "Sm1": "6 N at 2.52 Å, 6 Sm at 3.58 Å and 6 Ce at 3.59 Å [SmN₆ octahedron]", "Sm2": "6 N (2 at 2.55 and 4 at 2.56 Å), 6 Sm at 3.58 Å, 4 Ce at 3.59 Å and 2 Nd at 3.59 Å [SmN₆ octahedron]", "N1": "3 Ce at 2.52 Å and 3 Sm at 2.55 Å", "N2": "2 Ce at 2.51 Å, 3 Sm (1 at 2.52 and 2 at 2.56 Å) and 1 Nd at 2.55 Å"}, "lowest_mixture_of_other_formulas": [{"formula": "CeSm2N3", "space_group": "C2/c", "share_of_atoms": 0.75, "formation_energy_eV_per_atom": -1.743, "structure_is_from": "Alexandria"}, {"formula": "CeNdN2", "space_group": "R-3m", "share_of_atoms": 0.25, "formation_energy_eV_per_atom": -1.664, "structure_is_from": "the Materials Project"}], "energy_above_that_mixture_meV_per_atom": 3}, "notes_on_the_results": {"notes": ["Through its 6 N, Ce shares edges with 4 Ce, 2 Nd and 6 Sm, and corners with 6 Sm. Through its 6 N, Nd shares edges with 6 Ce and 6 Sm, and corners with 6 Sm. Through its 6 N, Sm1 shares edges with 6 Ce and 6 Sm, and corners with 6 Nd. Through its 6 N, Sm2 shares edges with 4 Ce, 2 Nd and 6 Sm, and corners with 6 Ce.", "The magnetic order is undecided, since the lowest states are too close to rank with confidence."]}, "run_times": {"relaxation_and_ground_state": ["The learned potential PET-OMat, first guess at the structure, which DFT may not use (16 atoms): 10 s on 4 vCPUs (AMD EPYC).", "Our DFT code, r²SCAN single point, 2 runs (16 atoms): 24 s (50 k-points, spin-polarised) and 24 s (6×6×6 k-mesh, light settings) on 4 vCPUs (Intel Xeon).", "Our DFT code, r²SCAN single point, 11 runs (spin-polarised): from 11 s (16 atoms, 6×6×6 k-mesh, light settings) to 2.7 min (64 atoms, 64 k-points, light settings) on 16 vCPUs, summing to 11 min.", "Our DFT code, r²SCAN relaxation (16 atoms, 196 k-points, spin-polarised, 6 steps): 20 s on 16 vCPUs (AMD EPYC).", "Our DFT code, r²SCAN single point with band energies (32 atoms, 512 k-points, bands at 68 k-points, spin-polarised): 2.3 min on 16 vCPUs (Intel Xeon).", "Together these used 3.8 vCPU-hours."]}}